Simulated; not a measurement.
{"formula": "NaYGeO4", "space_group": "Pnma", "property": "infrared spectrum", "method": {"name": "r²SCAN, from the harmonic vibrations at Γ and the Born charges", "program": "dft", "known_error": "In our tests of r²SCAN on 200 measured infrared and Raman lines of 41 crystals, half of the frequencies were within 1.6% and nine in ten within 7%, soft ones worst, but no intensity was compared with a measurement."}, "notes": ["By symmetry, the optical modes are 11Ag + 7B1g + 11B2g + 7B3g, seen in Raman spectra alone; 13B1u + 9B2u + 13B3u, seen in infrared spectra alone; and 10Au, seen in neither.", "Only a few kinds of bond are examined in naming a mode's motion, so it may also stretch others.", "The lines are at their harmonic, transverse frequencies. Stability away from Γ wasn't calculated. Intensities are areas, averaged over directions and for a mole of the formula as it's written. A relative one has the largest as 100, and is null where symmetry forbids the line. Brackets give the direction of the field that is absorbed. Only the main shares of the kinetic energy are given.", "The remaining notes are on the crystal's structure and ground state.", "The gap in r²SCAN is typically 20 to 30% too narrow, by our tests."], "values": {"infrared_active_lines": 35, "strongest_line_cm-1": 645, "its_intensity_km_per_mol": 563, "total_intensity_km_per_mol": 4153, "highest_polar_longitudinal_frequency_cm-1": 854, "lines": [{"frequency_cm-1": 76, "symmetry": "B3g", "relative_intensity": null, "raman_active": true, "kinetic_energy": "Y 58%, Ge 25%, O 16%"}, {"frequency_cm-1": 83, "symmetry": "Ag", "relative_intensity": null, "raman_active": true, "kinetic_energy": "Y 52%, Ge 25%, O 23%"}, {"frequency_cm-1": 91, "symmetry": "Au", "relative_intensity": null, "raman_active": false, "kinetic_energy": "Na 43%, Ge 27%, O 17%"}, {"frequency_cm-1": 118, "symmetry": "B2u (∥ b)", "relative_intensity": 1, "raman_active": false, "kinetic_energy": "Na 83%"}, {"frequency_cm-1": 118, "symmetry": "B3u (∥ a)", "relative_intensity": 0, "raman_active": false, "kinetic_energy": "Ge 48%, O 26%, Na 21%", "motion": "shifts GeO₄ groups"}, {"frequency_cm-1": 121, "symmetry": "B1g", "relative_intensity": null, "raman_active": true, "kinetic_energy": "Ge 55%, Y 25%, O 20%", "motion": "shifts GeO₄ groups"}, {"frequency_cm-1": 128, "symmetry": "Ag", "relative_intensity": null, "raman_active": true, "kinetic_energy": "Y 43%, Ge 39%, O 18%"}, {"frequency_cm-1": 130, "symmetry": "Au", "relative_intensity": null, "raman_active": false, "kinetic_energy": "Na 51%, Ge 32%, O 17%"}, {"frequency_cm-1": 132, "symmetry": "B2g", "relative_intensity": null, "raman_active": true, "kinetic_energy": "Y 47%, Ge 34%, O 18%"}, {"frequency_cm-1": 152, "symmetry": "B2g", "relative_intensity": null, "raman_active": true, "kinetic_energy": "Ge 37%, O 33%, Y 30%", "motion": "shifts GeO₄ groups"}, {"frequency_cm-1": 152, "symmetry": "Au", "relative_intensity": null, "raman_active": false, "kinetic_energy": "Y 38%, Na 31%, O 31%"}, {"frequency_cm-1": 154, "symmetry": "B1u (∥ c)", "relative_intensity": 0, "raman_active": false, "kinetic_energy": "Y 60%, O 19%, Na 18%"}, {"frequency_cm-1": 161, "symmetry": "B3g", "relative_intensity": null, "raman_active": true, "kinetic_energy": "O 81%, Ge 16%", "motion": "turns GeO₄ groups"}, {"frequency_cm-1": 161, "symmetry": "B1g", "relative_intensity": null, "raman_active": true, "kinetic_energy": "O 92%", "motion": "turns GeO₄ groups"}, {"frequency_cm-1": 163, "symmetry": "B3u (∥ a)", "relative_intensity": 7, "raman_active": false, "kinetic_energy": "Na 54%, Y 29%"}, {"frequency_cm-1": 168, "symmetry": "B2u (∥ b)", "relative_intensity": 18, "raman_active": false, "kinetic_energy": "Y 39%, Na 25%, O 24%"}, {"frequency_cm-1": 172, "symmetry": "B1u (∥ c)", "relative_intensity": 0, "raman_active": false, "kinetic_energy": "Na 86%"}, {"frequency_cm-1": 175, "symmetry": "B3u (∥ a)", "relative_intensity": 2, "raman_active": false, "kinetic_energy": "Na 51%, Y 46%"}, {"frequency_cm-1": 176, "symmetry": "B1u (∥ c)", "relative_intensity": 4, "raman_active": false, "kinetic_energy": "Y 36%, Ge 31%, Na 17%"}, {"frequency_cm-1": 190, "symmetry": "Ag", "relative_intensity": null, "raman_active": true, "kinetic_energy": "Y 43%, O 32%, Ge 25%"}, {"frequency_cm-1": 191, "symmetry": "B3g", "relative_intensity": null, "raman_active": true, "kinetic_energy": "O 44%, Y 30%, Ge 26%"}, {"frequency_cm-1": 196, "symmetry": "B2u (∥ b)", "relative_intensity": 1, "raman_active": false, "kinetic_energy": "Na 84%"}, {"frequency_cm-1": 201, "symmetry": "B1u (∥ c)", "relative_intensity": 0, "raman_active": false, "kinetic_energy": "Ge 41%, Na 23%, Y 20%"}, {"frequency_cm-1": 202, "symmetry": "B1g", "relative_intensity": null, "raman_active": true, "kinetic_energy": "Y 56%, O 37%"}, {"frequency_cm-1": 202, "symmetry": "Au", "relative_intensity": null, "raman_active": false, "kinetic_energy": "Na 46%, O 45%"}, {"frequency_cm-1": 203, "symmetry": "B2g", "relative_intensity": null, "raman_active": true, "kinetic_energy": "Y 42%, O 29%, Ge 29%"}, {"frequency_cm-1": 207, "symmetry": "B2u (∥ b)", "relative_intensity": 0, "raman_active": false, "kinetic_energy": "O 68%, Na 21%", "motion": "turns GeO₄ groups"}, {"frequency_cm-1": 211, "symmetry": "Au", "relative_intensity": null, "raman_active": false, "kinetic_energy": "Na 67%, O 27%"}, {"frequency_cm-1": 234, "symmetry": "Ag", "relative_intensity": null, "raman_active": true, "kinetic_energy": "Y 51%, Ge 30%, O 19%"}, {"frequency_cm-1": 236, "symmetry": "B1u (∥ c)", "relative_intensity": 24, "raman_active": false, "kinetic_energy": "Na 50%, O 26%, Ge 16%"}, {"frequency_cm-1": 249, "symmetry": "B2u (∥ b)", "relative_intensity": 16, "raman_active": false, "kinetic_energy": "Na 72%, O 24%"}, {"frequency_cm-1": 249, "symmetry": "B3u (∥ a)", "relative_intensity": 0, "raman_active": false, "kinetic_energy": "Na 66%, O 15%"}, {"frequency_cm-1": 251, "symmetry": "B2g", "relative_intensity": null, "raman_active": true, "kinetic_energy": "Y 46%, Ge 33%, O 21%"}, {"frequency_cm-1": 252, "symmetry": "B3g", "relative_intensity": null, "raman_active": true, "kinetic_energy": "O 97%", "motion": "bends GeO₄ groups"}, {"frequency_cm-1": 258, "symmetry": "Au", "relative_intensity": null, "raman_active": false, "kinetic_energy": "Na 58%, O 32%"}, {"frequency_cm-1": 262, "symmetry": "B3u (∥ a)", "relative_intensity": 5, "raman_active": false, "kinetic_energy": "O 43%, Y 29%, Ge 19%"}, {"frequency_cm-1": 271, "symmetry": "B3u (∥ a)", "relative_intensity": 17, "raman_active": false, "kinetic_energy": "Na 78%"}, {"frequency_cm-1": 280, "symmetry": "B1u (∥ c)", "relative_intensity": 13, "raman_active": false, "kinetic_energy": "Na 77%, O 18%"}, {"frequency_cm-1": 281, "symmetry": "B1g", "relative_intensity": null, "raman_active": true, "kinetic_energy": "O 98%", "motion": "bends GeO₄ groups"}, {"frequency_cm-1": 284, "symmetry": "Ag", "relative_intensity": null, "raman_active": true, "kinetic_energy": "O 89%", "motion": "turns GeO₄ groups"}, {"frequency_cm-1": 295, "symmetry": "B2u (∥ b)", "relative_intensity": 10, "raman_active": false, "kinetic_energy": "O 93%", "motion": "turns GeO₄ groups"}, {"frequency_cm-1": 296, "symmetry": "B2g", "relative_intensity": null, "raman_active": true, "kinetic_energy": "O 78%, Y 17%", "motion": "turns GeO₄ groups"}, {"frequency_cm-1": 302, "symmetry": "B1u (∥ c)", "relative_intensity": 5, "raman_active": false, "kinetic_energy": "O 55%, Y 25%"}, {"frequency_cm-1": 311, "symmetry": "Au", "relative_intensity": null, "raman_active": false, "kinetic_energy": "O 96%", "motion": "bends GeO₄ groups"}, {"frequency_cm-1": 311, "symmetry": "B3u (∥ a)", "relative_intensity": 57, "raman_active": false, "kinetic_energy": "O 64%, Y 25%"}, {"frequency_cm-1": 318, "symmetry": "B2u (∥ b)", "relative_intensity": 32, "raman_active": false, "kinetic_energy": "O 71%, Ge 26%", "motion": "bends GeO₄ groups"}, {"frequency_cm-1": 332, "symmetry": "Au", "relative_intensity": null, "raman_active": false, "kinetic_energy": "O 52%, Y 24%, Ge 22%", "motion": "bends GeO₄ groups"}, {"frequency_cm-1": 365, "symmetry": "B3g", "relative_intensity": null, "raman_active": true, "kinetic_energy": "O 89%", "motion": "stretches Y–O"}, {"frequency_cm-1": 367, "symmetry": "B3u (∥ a)", "relative_intensity": 43, "raman_active": false, "kinetic_energy": "O 77%, Ge 19%", "motion": "bends GeO₄ groups"}, {"frequency_cm-1": 368, "symmetry": "Ag", "relative_intensity": null, "raman_active": true, "kinetic_energy": "O 91%", "motion": "bends GeO₄ groups"}, {"frequency_cm-1": 373, "symmetry": "B2g", "relative_intensity": null, "raman_active": true, "kinetic_energy": "O 94%", "motion": "bends GeO₄ groups"}, {"frequency_cm-1": 377, "symmetry": "B1g", "relative_intensity": null, "raman_active": true, "kinetic_energy": "O 79%", "motion": "stretches Y–O"}, {"frequency_cm-1": 384, "symmetry": "B2u (∥ b)", "relative_intensity": 66, "raman_active": false, "kinetic_energy": "O 95%", "motion": "stretches Y–O"}, {"frequency_cm-1": 395, "symmetry": "B1u (∥ c)", "relative_intensity": 26, "raman_active": false, "kinetic_energy": "O 88%", "motion": "bends GeO₄ groups"}, {"frequency_cm-1": 396, "symmetry": "Au", "relative_intensity": null, "raman_active": false, "kinetic_energy": "O 99%", "motion": "stretches Y–O"}, {"frequency_cm-1": 410, "symmetry": "B3g", "relative_intensity": null, "raman_active": true, "kinetic_energy": "O 87%", "motion": "bends GeO₄ groups"}, {"frequency_cm-1": 415, "symmetry": "Ag", "relative_intensity": null, "raman_active": true, "kinetic_energy": "O 79%, Ge 19%", "motion": "bends GeO₄ groups"}, {"frequency_cm-1": 420, "symmetry": "B1u (∥ c)", "relative_intensity": 0, "raman_active": false, "kinetic_energy": "O 86%", "motion": "bends GeO₄ groups"}, {"frequency_cm-1": 423, "symmetry": "B1g", "relative_intensity": null, "raman_active": true, "kinetic_energy": "O 91%", "motion": "bends GeO₄ groups"}, {"frequency_cm-1": 425, "symmetry": "B3u (∥ a)", "relative_intensity": 2, "raman_active": false, "kinetic_energy": "O 76%, Ge 17%", "motion": "bends GeO₄ groups"}, {"frequency_cm-1": 455, "symmetry": "B2g", "relative_intensity": null, "raman_active": true, "kinetic_energy": "O 75%", "motion": "bends GeO₄ groups"}, {"frequency_cm-1": 457, "symmetry": "B1u (∥ c)", "relative_intensity": 68, "raman_active": false, "kinetic_energy": "O 82%, Ge 16%", "motion": "bends GeO₄ groups"}, {"frequency_cm-1": 462, "symmetry": "Ag", "relative_intensity": null, "raman_active": true, "kinetic_energy": "O 83%, Ge 16%", "motion": "bends GeO₄ groups"}, {"frequency_cm-1": 508, "symmetry": "B3u (∥ a)", "relative_intensity": 25, "raman_active": false, "kinetic_energy": "O 86%", "motion": "bends GeO₄ groups"}, {"frequency_cm-1": 540, "symmetry": "B2g", "relative_intensity": null, "raman_active": true, "kinetic_energy": "O 85%", "motion": "bends GeO₄ groups"}, {"frequency_cm-1": 645, "symmetry": "B2u (∥ b)", "relative_intensity": 100, "raman_active": false, "kinetic_energy": "O 86%", "motion": "stretches Ge–O antisymmetrically"}, {"frequency_cm-1": 645, "symmetry": "B3g", "relative_intensity": null, "raman_active": true, "kinetic_energy": "O 86%", "motion": "stretches Ge–O antisymmetrically"}, {"frequency_cm-1": 646, "symmetry": "Au", "relative_intensity": null, "raman_active": false, "kinetic_energy": "O 84%, Ge 16%", "motion": "stretches Ge–O antisymmetrically"}, {"frequency_cm-1": 647, "symmetry": "B1g", "relative_intensity": null, "raman_active": true, "kinetic_energy": "O 83%, Ge 17%", "motion": "stretches Ge–O antisymmetrically"}, {"frequency_cm-1": 703, "symmetry": "Ag", "relative_intensity": null, "raman_active": true, "kinetic_energy": "O 85%, Ge 15%", "motion": "stretches Ge–O antisymmetrically"}, {"frequency_cm-1": 708, "symmetry": "B2g", "relative_intensity": null, "raman_active": true, "kinetic_energy": "O 84%, Ge 16%", "motion": "stretches Ge–O antisymmetrically"}, {"frequency_cm-1": 729, "symmetry": "B1u (∥ c)", "relative_intensity": 18, "raman_active": false, "kinetic_energy": "O 88%", "motion": "stretches Ge–O"}, {"frequency_cm-1": 730, "symmetry": "B3u (∥ a)", "relative_intensity": 68, "raman_active": false, "kinetic_energy": "O 91%", "motion": "stretches Ge–O"}, {"frequency_cm-1": 760, "symmetry": "Ag", "relative_intensity": null, "raman_active": true, "kinetic_energy": "O 84%, Ge 16%", "motion": "stretches Ge–O antisymmetrically"}, {"frequency_cm-1": 767, "symmetry": "B3u (∥ a)", "relative_intensity": 40, "raman_active": false, "kinetic_energy": "O 84%, Ge 16%", "motion": "stretches Ge–O antisymmetrically"}, {"frequency_cm-1": 775, "symmetry": "B1u (∥ c)", "relative_intensity": 52, "raman_active": false, "kinetic_energy": "O 93%", "motion": "stretches Ge–O"}, {"frequency_cm-1": 780, "symmetry": "B2g", "relative_intensity": null, "raman_active": true, "kinetic_energy": "O 96%", "motion": "stretches Ge–O"}, {"frequency_cm-1": 784, "symmetry": "Ag", "relative_intensity": null, "raman_active": true, "kinetic_energy": "O 97%", "motion": "stretches Ge–O"}, {"frequency_cm-1": 786, "symmetry": "B3u (∥ a)", "relative_intensity": 7, "raman_active": false, "kinetic_energy": "O 93%", "motion": "stretches Ge–O"}, {"frequency_cm-1": 798, "symmetry": "B2g", "relative_intensity": null, "raman_active": true, "kinetic_energy": "O 86%", "motion": "stretches Ge–O antisymmetrically"}, {"frequency_cm-1": 839, "symmetry": "B1u (∥ c)", "relative_intensity": 7, "raman_active": false, "kinetic_energy": "O 83%, Ge 16%", "motion": "stretches Ge–O antisymmetrically"}]}, "structure": {"cell": {"a": 11.407, "b": 6.445, "c": 5.262}, "sites": [["Na", "4a", 0, 0, 0], ["Y", "4c", 0.2226, 0.25, 0.4979], ["Ge", "4c", 0.4037, 0.25, 0.0569], ["O", "4c", 0.0461, 0.25, 0.3226], ["O", "4c", 0.3906, 0.25, 0.7297], ["O", "8d", 0.1726, 0.5423, 0.7098]], "relaxed_in": "r²SCAN", "starting_structure": "a calculated one from the Materials Project"}, "ground_state": {"method": "r²SCAN", "program": "dft", "energy_above_hull_meV_per_atom": 0, "magnetic_order": "none"}, "notes_on_the_results": {"notes": ["The Born charges, as means over directions and each element's atoms, are 1.06 for Na, 3.74 for Y, 3.08 for Ge and −1.97 for O. A line's dipole needn't follow from the mean Born charges, since their principal values run from −3.07 to −1.26 for O."]}, "run_times": {"this_property": ["r²SCAN DFPT Γ-point phonons, permittivity and Born charges with their ground state (28 atoms, 24 k-points, further k-points of its own for the field's response): 35 s on 16 vCPUs (AMD EPYC)."]}}